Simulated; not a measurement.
{"property": "XPS core-level shifts at a defect", "host": "rhombohedral LaAlO₃", "formula": "LaAlO3", "space_group": "R-3c", "defect": "Ca on a site of La next to Mg on a site of Al", "symbol": "Ca_La–Mg_Al(0)", "charge": 0, "series": ["Core-level shifts of Mg in rhombohedral LaAlO₃", "Core-level shifts of Ca in rhombohedral LaAlO₃"], "method": "Every value is calculated by DFT, and not measured, in the plane-wave PAW program VASP 6.6.1. The cell has 160 sites, on a lattice from r²SCAN in our DFT code, with one mean-value k-point, a cutoff of 410 eV and the PAW files Al_GW, Ca_sv, La, Mg_GW and O. The start is the lowest state of this charge in an earlier search of many sites, shapes and spins, in r²SCAN and HSE06. Its relaxation is in the meta-GGA r²SCAN, as a closed shell. That state's bonds, charges and core levels are used to choose at most three atoms, within 5.5 Å of the defect. On that structure, r²SCAN, the screened hybrid HSE06 and the GGA PBEsol give each one's binding energy as the difference of two total energies (ΔSCF), without and with a whole core hole. Its electron leaves the cell, the valence electrons relax, and the atoms and the other core electrons are held. The hole has no spin, and there is no spin–orbit coupling. Such an energy holds a constant of the PAW file, so only its shift is given, from a reference in the same supercell. Our own code aligns each cell with the perfect one by its far atoms' core levels, and takes out the potential of a charged defect's images, as Kumagai and Oba's point charges (Phys. Rev. B 89, 195205) in the crystal's calculated static permittivity. Bader charges are from critic2, with the smooth valence density summed in the whole density's basins, so they can differ from all-electron ones. The warm-ups start from neutral atoms' density, which in a charged cell draws a harmless warning from VASP's mixer (BRMIX).", "definitions": "A positive shift is to a higher binding energy. It's that between two peaks of one sample, with one Fermi level, in the limit of few defects. A defect that moves the Fermi level also moves all the peaks together, which isn't counted. A charged defect's own potential is counted, with no screening by free carriers or by a nearby defect of the other sign. The initial-state part is from the Kohn–Sham core level in the ground state, and the screening part is the rest, which is negative where the electrons screen the hole better than at the reference. The final state is the one that an SCF with a closed shell reached, and there are no satellites, widths or intensities. Few atoms lie beside a dilute defect, so a shift doesn't show that its peak could be seen. A small v is a vacancy.", "lab_check": "This method missed its lab check, whose mark was a mean miss of 25%. On 36 shifts of a host's atom with one or two known bonds changed, r²SCAN's mean miss was 0.63 eV, or 56% of the measured shifts' mean size (59% in HSE06 and 52% in PBEsol). Of the 34 that were measured at 0.3 eV or more, it gave 33 the right sign and 1 almost no shift, but it gave the smaller shift of Si–H in silicon the wrong sign. All are lines of O, C, Si, Ge or As, so no metal's line was checked, and none was measured at a lone defect in a bulk crystal. They are of the same bond at a surface, at an interface or in a film, where its strain, screening and charge differ. Our shift was too large in 13 of the 14 where our defect was charged (mostly O–H), and too small in 15 of the 22 where it was neutral. On 6 shifts between two forms of a guest, mostly in heavily doped or implanted samples, r²SCAN's mean miss was 2.55 eV (89%), with every sign right. Most of that miss is from two shifts in SiO₂ between forms of opposite charge, which it made about 2.5 times too large.", "known_error": "In our tests in r²SCAN, a cell about twice as large moved 35 shifts at 16 charged defects by a mean 0.02 eV (1.5% of their mean size) and at most 0.08, and 12 shifts at 6 neutral ones by a mean 0.04 eV (6%) and at most 0.15, at a deep defect in silicon. A cutoff of 600 eV with harder PAW files for the light elements moved 20 shifts by a mean 0.01 eV (0.7%). Like atoms' core levels in the perfect cells differ by up to 0.04 eV, and mostly by under 0.01, so a shift of under 0.1 eV means little. Searching 61 defects again, with three times the random moves, found a lower state at 7 of their 183 stable charges (4%).", "notes": ["In our test on one pair of gas molecules, the frozen core of this PAW file for Mg made the Mg 2p shift 13% larger than all-electron ΔSCF's in PySCF."], "lines": [{"line": "Mg 2p", "atom": "Mg1", "which": "the defect's own Mg", "neighbours_in_r²SCAN": "6 O at 1.96 to 2.14 Å", "Bader_charge_in_r²SCAN_e": 1.66, "against": "the line of Mg_Al(-1) in the same crystal", "shift_eV": {"r²SCAN": 0.43, "HSE06": 0.45, "PBEsol": 0.41}, "agreement_between_methods": "The three methods agree on the sign. They span 0.04 eV, or 9% of their mean size.", "parts_in_r²SCAN_eV": {"initial_state": 0.41, "screening": 0.02}, "alignment_and_images_included_in_r²SCAN_eV": 0.01, "reference_sites_in_r²SCAN": [{"neighbours": "6 O at 2.00 Å", "Bader_charge_e": 1.66}]}, {"line": "Ca 2p", "atom": "Ca2", "which": "the defect's own Ca", "neighbours_in_r²SCAN": "10 O at 2.32 to 2.93 Å", "Bader_charge_in_r²SCAN_e": 1.6, "against": "the line of Ca_La(-1) in the same crystal", "shift_eV": {"r²SCAN": -0.27, "HSE06": -0.28, "PBEsol": -0.25}, "agreement_between_methods": "The three methods agree on the sign. They span 0.03 eV, or 11% of their mean size.", "parts_in_r²SCAN_eV": {"initial_state": -0.33, "screening": 0.06}, "alignment_and_images_included_in_r²SCAN_eV": 0.09, "reference_sites_in_r²SCAN": [{"neighbours": "12 O at 2.50 to 2.88 Å", "Bader_charge_e": 1.62}]}, {"line": "O 1s", "atom": "O9", "which": "the O whose bonds the defect changes most, or one of several such, which is on or near a site of its own, 2.3 Å from the nearest part of the defect", "neighbours_in_r²SCAN": "1 O at 1.54 Å, 1 Al at 1.89 Å, 1 Ca at 2.32 Å and 2 La at 2.54 to 3.16 Å", "Bader_charge_in_r²SCAN_e": -0.83, "against": "the line of O in the perfect crystal", "no_value": {"r²SCAN": "With the core hole, the far atoms feel about half of the usual charge or less, by a rough test of ours. So unless a filled defect level is only polarised, the valence band may have given the defect much of an electron, leaving a hole spread over the cell, whose energy this cell can't give."}}], "structure_in_r²SCAN": {"shape": "One Mg lies on a 6-fold site of Al, with 6 O at 1.96 to 2.14 Å. One Ca lies on a 12-fold site of La, with 10 O at 2.32 to 2.93 Å. Those two atoms are 3.34 Å apart. Of the host's other atoms, these have drawn together: O–O from 2.68 to 1.54 Å. Of the host's other atoms, these have drawn apart: Al–O from 1.90 to 2.59 Å.", "largest_force_eV_per_Å": 0.03, "triplet_above_the_closed_shell_at_this_structure_and_k_point_eV": 2.85, "nearest_and_most_shifted_atoms": {"columns": "atom, x, y and z (Å from the defect's middle), Bader charge (e), and initial-state shift (eV; Al 2p, Ca 2p, Mg 2p and O 1s) from its own site in the perfect crystal, or for one of the defect's own atoms from its reference", "rows": ["Mg1 0.126 0.026 -1.666 +1.66 +0.41", "Ca2 -0.126 -0.026 1.666 +1.60 -0.33", "O3 0.317 1.700 -0.662 -1.52 -0.56", "O4 -1.149 0.872 -2.912 -1.52 -0.34", "O5 -1.369 -0.645 -0.555 -1.52 -0.48", "O6 0.110 -1.725 -2.632 -1.51 -0.16", "O7 1.680 0.556 -2.823 -1.51 -0.31", "O8 1.481 -0.752 -0.207 -0.87 +2.96", "O9 2.113 -0.166 1.065 -0.83 +2.94", "O10 -1.125 2.150 1.575 -1.57 -0.19", "O11 -1.108 -2.291 1.534 -1.57 -0.13", "O12 -1.292 0.655 3.811 -1.57 -0.05", "O13 0.290 -1.555 3.702 -1.57 -0.09", "O14 -2.706 -0.076 1.669 -1.56 -0.05", "O15 1.430 0.892 3.702 -1.57 +0.10", "Al16 -2.535 1.523 2.670 +2.52 -0.04", "O17 2.971 -3.091 -0.725 -1.58 +0.29", "O18 4.261 -2.170 1.591 -1.58 +0.35"]}, "references": {"Ca_La(-1)": "One Ca lies on a 12-fold site of La, with 12 O at 2.50 to 2.88 Å.", "Mg_Al(-1)": "One Mg lies on a 6-fold site of Al, with 6 O at 2.00 Å."}, "primitive_cell_Å": ["-2.6844 1.5498 4.3704", "-2.6844 -1.5498 -4.3704", "0.0000 -3.0997 4.3704"], "supercell_matrix": [[-1, 1, -1], [-1, 1, 3], [3, 1, -1]], "nearest_image_Å": 13.1}, "run_times": ["r²SCAN relaxation in VASP, with core levels and a triplet's single point, 3 runs (160 atoms): 1,234 to 2,317 s each on 16 vCPUs (AMD EPYC, Intel Xeon).", "r²SCAN relaxation of the perfect cell in VASP, with core levels (160 atoms): 335 s on 16 vCPUs (Intel Xeon).", "r²SCAN single point in VASP, and its Bader charges in critic2, 4 runs (160 atoms): 338 to 594 s each on 16 vCPUs (AMD EPYC, Intel Xeon).", "r²SCAN single points without a core hole and with each, in VASP, from a semilocal warm-up, 4 runs (160 atoms): 681 to 3,067 s each on 16 vCPUs (AMD EPYC, Intel Xeon).", "HSE06 single point without a core hole, in VASP, from a semilocal warm-up, 4 runs (160 atoms): 1,635 to 2,223 s each on 16 vCPUs (AMD EPYC).", "HSE06 single point with a core hole, in VASP, from a semilocal warm-up, 5 runs (160 atoms): 1,308 to 2,746 s each on 16 vCPUs (AMD EPYC, Intel Xeon).", "PBEsol single points without a core hole and with each, in VASP, from a semilocal warm-up, 4 runs (160 atoms): 307 to 694 s each on 16 vCPUs (AMD EPYC).", "PBEsol single point without a core hole, in VASP, from a semilocal warm-up (160 atoms): 353 s on 16 vCPUs (AMD EPYC)."]}